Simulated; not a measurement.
{"material": "amorphous Zn₈₀Ga₂₀ oxide", "nominal_atomic_percent": {"Ga": 9.52, "O": 52.38, "Zn": 38.1}, "how_its_cells_were_made": "The learned potential PET-MAD-S 1.6 cooled 6 melts of about 104 atoms (starting temperature 2700 to 3100 K) at 60 to 200 K/ps, with its pressure corrected to DFT's, to 45% of their starting temperature, and then to 300 K in a few ps. VASP, in r²SCAN+rVV10 without spin, then relaxed each glass's atoms and volume at 0 K. Springs kept the hot anions from pairing. So fast a quench leaves more disorder than a real glass has, and the composition may really crystallise or unmix.", "cell": "Number 6 of 6. One cell's values scatter about the glass's.", "atoms_in_the_cell": {"Ga": 10, "O": 55, "Zn": 40}, "structure": {"method": "A learned potential's quench, last relaxed in r²SCAN+rVV10 by our DFT code.", "cubic_cell_side_angstrom": 10.903, "positions_angstrom": {"Ga": [[9.32, 1.16, 3.5], [6.44, 5.48, 1.97], [6.08, 0.42, 4.24], [3.31, 9.34, 9.63], [5.76, 0.34, 7.31], [0.65, 10.65, 9.89], [7.95, 7.82, 0.55], [3.11, 4.19, 0.48], [4.74, 7.21, 0.33], [3.88, 6.01, 5.67]], "O": [[5.22, 7.22, 6.08], [5.17, 2.03, 4.45], [10.13, 10.43, 3.76], [1.67, 2.88, 0.55], [0.09, 0.44, 0.61], [5.65, 10.18, 2.9], [6.01, 10.25, 5.73], [10.02, 6.44, 3.48], [0.31, 6.92, 8.37], [10.08, 2.17, 6.45], [4.01, 3.19, 10.02], [1.33, 0.03, 5.65], [8.8, 10.07, 6.66], [2.19, 2.96, 6.0], [0.87, 8.49, 2.76], [3.45, 7.75, 1.5], [2.63, 6.4, 4.42], [4.26, 1.6, 1.63], [3.5, 4.42, 2.23], [5.46, 5.51, 0.38], [4.33, 10.58, 10.62], [4.38, 7.82, 9.53], [1.44, 0.96, 8.75], [5.79, 5.47, 8.39], [8.74, 5.06, 8.52], [6.07, 9.68, 8.29], [9.51, 3.95, 0.95], [7.89, 8.2, 4.04], [6.58, 3.75, 2.58], [7.74, 10.79, 10.1], [5.57, 6.57, 3.12], [0.13, 6.61, 0.3], [4.96, 4.47, 5.65], [6.67, 2.66, 10.58], [8.7, 1.34, 1.79], [7.06, 1.6, 7.57], [1.74, 9.26, 10.54], [7.94, 4.59, 5.22], [7.74, 1.36, 4.5], [8.02, 6.21, 1.38], [2.34, 10.87, 2.74], [8.26, 7.88, 9.63], [10.31, 9.67, 9.06], [0.77, 8.31, 5.63], [8.03, 7.01, 6.66], [10.86, 5.23, 5.91], [9.65, 2.25, 9.72], [1.03, 3.89, 8.69], [10.51, 2.53, 3.82], [2.79, 5.68, 10.36], [4.17, 1.22, 7.32], [9.2, 8.93, 1.26], [6.19, 8.38, 0.76], [2.78, 6.06, 7.2], [2.99, 9.28, 7.78]], "Zn": [[7.77, 2.92, 1.3], [8.48, 1.1, 6.38], [6.11, 9.79, 10.26], [0.71, 6.58, 4.58], [4.08, 2.73, 6.03], [9.94, 5.7, 1.71], [0.85, 1.87, 5.19], [4.67, 3.03, 2.84], [7.84, 1.69, 9.32], [8.39, 6.38, 4.59], [8.42, 9.69, 8.56], [10.6, 2.38, 0.65], [1.65, 7.81, 7.28], [3.61, 6.3, 2.81], [0.53, 10.28, 2.12], [1.55, 7.75, 1.07], [4.85, 8.49, 7.38], [4.97, 1.62, 10.77], [10.76, 2.36, 8.18], [1.51, 4.52, 6.86], [10.53, 9.89, 5.89], [6.72, 3.29, 4.57], [7.44, 6.5, 8.63], [8.95, 10.73, 0.66], [9.79, 6.14, 7.26], [4.07, 10.47, 1.84], [6.21, 8.37, 3.06], [9.69, 8.46, 3.13], [9.77, 3.77, 5.22], [9.28, 4.21, 10.0], [2.51, 0.25, 7.14], [2.32, 2.57, 9.36], [6.48, 5.56, 6.42], [2.3, 1.63, 1.81], [1.68, 9.53, 4.27], [3.91, 5.97, 8.76], [0.97, 5.59, 9.67], [10.34, 7.91, 9.83], [7.47, 8.81, 5.86], [5.83, 4.18, 9.78]]}}, "density": {"method": "The volume that VASP's r²SCAN+rVV10 gave after the learned potential's quench.", "known_error": "It was 4% from the measured density (root mean square) in 45 oxide glasses and dense films.", "g_per_cm3": 5.37}, "thermal_conductivity": {"method": "Calculated by the harmonic theory of Allen and Feldman, in r²SCAN+rVV10 without spin, by our plane-wave PAW DFT code. That relaxed the cell's atoms again at its volume, to 0.003 eV/Å, and found its force constants by perturbation theory, at 500 eV and Γ. They were interpolated to 4×4×4 wavevectors, with the long-ranged forces of the Born charges. A mode's diffusivity sums its couplings to the others by the heat flux, and we gave that sum's delta function a Gaussian's standard deviation of 0.88 meV, which is four spacings of the lower half of the modes. The modes have Bose–Einstein statistics, and the structure is frozen at every temperature. Anharmonicity, the long free paths of sound waves, any electrons' heat and a film's interfaces are left out.", "known_error": "It usually reads low, and it failed its check on films. For about 55 bulk oxide glasses at room temperature, it gave a median 0.8 of the measured value, and 0.65 to 1.1 for eight in ten. About a quarter of those were measured as diffusivities, which we multiplied by our own heat capacities. For 19 oxide and nitride films the median was 0.8 too, but that range was 0.5 to 1.6, and it predicted the changes between one laboratory's films no better than assuming none. In–Zn and In–Ga–Zn oxides read 0.45 to 0.75, and no oxide of Hf or Zr could be checked. Other temperatures are nearly unchecked, and the cold values can be much lower still, as Si₃N₄'s was at 100 K.", "at_300_k_w_per_m_k": 0.752, "along_x_y_and_z_at_300_k_w_per_m_k": [0.773, 0.798, 0.684], "by_temperature_w_per_m_k": {"100 K": 0.468, "150 K": 0.587, "200 K": 0.664, "250 K": 0.716, "300 K": 0.752, "400 K": 0.794, "500 K": 0.817, "600 K": 0.831}}, "dielectric_response": {"method": "Perturbation theory in r²SCAN+rVV10 by our DFT code, on a shifted 2×2×2 mesh, with the ions' part from the harmonic modes at Γ. One soft mode can dominate that part in a cell.", "known_error": "These weren't themselves checked against measurements. In 356 oxide cells both constants were a median 2% above those of a method in VASP, whose static constant erred by about 25% against measured oxides. That one was 1.6 to 1.8 times too high for five of nine films with much La or Zr, and only 0.4 to 0.6 of the four highest measured constants, those of Nb₂O₅, SrTa₂O₆, LaLuO₃ and a bismuth borate.", "electronic_dielectric_constant": 4.01, "static_dielectric_constant": 12.2, "mean_born_charges_e": {"Ga": 2.73, "O": -2.01, "Zn": 2.08}}, "notes_on_the_results": {"remarks": ["1 of the 6 melts showed Bragg peaks at first, and ended amorphous only when cooled again, faster."]}, "run_times": ["r²SCAN+rVV10 relaxation, perturbation theory with a field and Allen–Feldman sums in our DFT code (105 atoms): 664 s on 16 vCPUs (AMD EPYC)."]}